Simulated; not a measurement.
{"formula": "CsLiHgF4", "space_group": "P2_1/m", "property": "Bader charges", "method": {"name": "r²SCAN, with Bader's analysis of the density", "program": "our DFT code", "known_error": "In our tests on over 100 crystals, our DFT code's and VASP's mean charges of an element differed by 0.01 e in the median, and by about 0.3 e at most, in perchlorates, where our DFT code's match a calculation with all the electrons."}, "notes": ["Sites are numbered by element in the order of the structure's list, and are given only where an element's atoms differ by 0.05 e or more.", "A Bader charge is not an oxidation state: in a salt it's usually smaller, and in an alloy it also counts how the atoms share the space.", "Our own script averages the atoms' charges, and gives any maximum of the density on a bond between two like atoms of a non-metal or metalloid to those atoms.", "The values leave out spin–orbit coupling.", "The remaining notes are on the crystal's structure and ground state.", "The gap of a halide in r²SCAN is typically 25 to 35% too narrow, by our tests.", "With spin–orbit coupling a gap in r²SCAN is usually too narrow, so it needn't be nearer the real one than the gap without."], "structure": {"cell": {"a": 5.479, "b": 5.752, "c": 7.562, "beta": 98.24}, "sites": [["Cs", "2e", 0.2293, 0.25, 0.0844], ["Li", "2e", 0.345, 0.25, 0.6757], ["Hg", "2e", 0.8134, 0.25, 0.5412], ["F", "2e", 0.4107, 0.25, 0.4489], ["F", "2e", 0.6466, 0.25, 0.8136], ["F", "4f", 0.1224, 0.0099, 0.6913]], "relaxed_in": "r²SCAN", "starting_structure": "a calculated one from the Alexandria database"}, "values": {"mean_charges_e": {"Cs": 0.92, "Li": 0.9, "Hg": 1.3, "F": -0.78}, "charges_of_unlike_sites_e": {"F1": -0.77, "F2": -0.82, "F3": -0.76}, "mean_basin_volumes_Å3": {"Cs": 34.7, "Li": 2.8, "Hg": 17.9, "F": 15.6}}, "ground_state": {"method": "r²SCAN", "program": "our DFT code", "energy_above_hull_meV_per_atom": 60, "magnetic_order": "none"}, "run_times": {"this_property": ["Our DFT code, r²SCAN single point with Bader charges (14 atoms, 168 k-points): 38 s on 4 vCPUs (Intel Xeon)."]}}